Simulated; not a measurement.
{"material": "amorphous Si₅₅Y₄₀B₅ oxide", "nominal_atomic_percent": {"B": 1.8, "O": 63.96, "Si": 19.82, "Y": 14.41}, "how_its_cells_were_made": "The learned potential PET-MAD-S 1.6 cooled 6 melts of about 98 atoms (starting temperature 3800 to 4500 K) at 110 to 120 K/ps, with its pressure corrected to DFT's, to 45% of their starting temperature, and then to 300 K in a few ps. VASP, in r²SCAN+rVV10 without spin, then relaxed each glass's atoms and volume at 0 K. Springs kept the hot anions from pairing. So fast a quench leaves more disorder than a real glass has, and the composition may really crystallise or unmix.", "cell": "Number 3 of 6. One cell's values scatter about the glass's.", "atoms_in_the_cell": {"B": 1, "O": 64, "Si": 20, "Y": 15}, "structure": {"method": "A learned potential's quench, last relaxed in r²SCAN+rVV10 by our DFT code.", "cubic_cell_side_angstrom": 11.191, "positions_angstrom": {"B": [[10.49, 7.9, 1.74]], "O": [[3.79, 7.72, 3.41], [8.21, 7.39, 9.76], [3.33, 6.64, 5.88], [0.87, 9.24, 4.39], [0.71, 10.24, 8.01], [2.23, 7.43, 10.98], [7.45, 0.29, 6.67], [3.25, 8.6, 7.55], [3.24, 9.9, 1.81], [10.54, 0.07, 9.94], [7.25, 6.24, 2.55], [3.5, 2.84, 5.08], [1.49, 10.03, 10.68], [2.18, 1.12, 1.25], [7.7, 5.33, 0.1], [6.49, 3.19, 10.43], [5.34, 1.73, 6.37], [10.35, 7.66, 3.12], [7.25, 6.06, 5.71], [8.36, 1.32, 10.32], [0.31, 4.65, 6.68], [5.58, 8.07, 8.57], [1.47, 6.67, 4.0], [10.67, 2.43, 11.1], [6.5, 4.0, 4.0], [3.47, 6.11, 8.59], [3.6, 3.0, 2.44], [10.29, 2.11, 8.44], [7.69, 3.48, 6.14], [8.78, 4.17, 9.24], [5.29, 9.76, 3.46], [10.16, 11.04, 1.72], [11.02, 8.1, 9.98], [4.88, 5.44, 0.12], [4.11, 9.74, 9.76], [6.17, 1.24, 8.79], [5.98, 0.72, 0.19], [1.65, 3.72, 0.87], [7.31, 9.22, 5.23], [5.24, 4.4, 6.32], [10.05, 2.78, 4.86], [8.28, 9.12, 7.62], [10.59, 4.99, 0.7], [0.88, 1.89, 6.25], [10.6, 7.1, 5.5], [5.1, 10.48, 7.35], [1.85, 1.07, 9.38], [1.21, 7.03, 7.41], [7.7, 8.96, 2.73], [3.49, 5.13, 3.76], [9.65, 10.47, 5.72], [5.19, 8.28, 1.19], [3.53, 3.12, 7.78], [6.38, 5.21, 8.87], [0.63, 4.32, 9.67], [0.64, 0.87, 4.02], [7.71, 2.51, 2.04], [9.73, 6.16, 7.73], [9.55, 7.51, 0.92], [0.48, 8.54, 1.37], [1.33, 3.43, 3.93], [3.78, 2.52, 10.99], [7.37, 0.21, 3.64], [7.85, 9.73, 0.01]], "Si": [[6.0, 0.62, 7.31], [2.84, 7.02, 7.4], [7.39, 4.53, 9.94], [0.32, 7.74, 4.29], [4.34, 8.9, 2.43], [6.64, 4.56, 5.51], [0.41, 2.32, 4.73], [0.92, 10.96, 9.41], [0.28, 3.87, 0.03], [11.11, 6.22, 6.86], [4.54, 9.27, 8.28], [2.93, 3.61, 3.79], [1.04, 8.46, 10.97], [9.95, 1.62, 9.94], [4.37, 3.04, 6.41], [6.72, 1.57, 10.27], [3.06, 6.59, 4.28], [2.78, 2.61, 1.07], [6.86, 9.89, 3.76], [8.24, 10.08, 6.33]], "Y": [[7.37, 7.67, 0.77], [4.42, 4.26, 9.61], [9.18, 9.36, 9.66], [0.93, 10.77, 2.28], [6.46, 4.36, 1.75], [0.52, 10.79, 5.94], [7.34, 7.03, 7.86], [4.24, 7.37, 10.53], [9.96, 6.08, 10.2], [3.75, 0.1, 0.0], [8.0, 2.27, 4.11], [8.25, 7.19, 4.02], [1.36, 2.87, 8.15], [9.53, 3.73, 7.18], [8.16, 0.18, 1.43]]}}, "density": {"method": "The volume that VASP's r²SCAN+rVV10 gave after the learned potential's quench.", "known_error": "It was 4% from the measured density (root mean square) in 45 oxide glasses and dense films.", "g_per_cm3": 3.47}, "thermal_conductivity": {"method": "Calculated by the harmonic theory of Allen and Feldman, in r²SCAN+rVV10 without spin, by our plane-wave PAW DFT code. That relaxed the cell's atoms again at its volume, to 0.003 eV/Å, and found its force constants by perturbation theory, at 500 eV and Γ. They were interpolated to 4×4×4 wavevectors, with the long-ranged forces of the Born charges. A mode's diffusivity sums its couplings to the others by the heat flux, and we gave that sum's delta function a Gaussian's standard deviation of 1.3 meV, which is four spacings of the lower half of the modes. The modes have Bose–Einstein statistics, and the structure is frozen at every temperature. Anharmonicity, the long free paths of sound waves, any electrons' heat and a film's interfaces are left out.", "known_error": "It usually reads low, and it failed its check on films. For about 55 bulk oxide glasses at room temperature, it gave a median 0.8 of the measured value, and 0.65 to 1.1 for eight in ten. About a quarter of those were measured as diffusivities, which we multiplied by our own heat capacities. For 19 oxide and nitride films the median was 0.8 too, but that range was 0.5 to 1.6, and it predicted the changes between one laboratory's films no better than assuming none. In–Zn and In–Ga–Zn oxides read 0.45 to 0.75, and no oxide of Hf or Zr could be checked. Other temperatures are nearly unchecked, and the cold values can be much lower still, as Si₃N₄'s was at 100 K.", "at_300_k_w_per_m_k": 0.75, "along_x_y_and_z_at_300_k_w_per_m_k": [0.667, 0.774, 0.809], "by_temperature_w_per_m_k": {"100 K": 0.418, "150 K": 0.553, "200 K": 0.642, "250 K": 0.705, "300 K": 0.75, "400 K": 0.811, "500 K": 0.848, "600 K": 0.872}}, "dielectric_response": {"method": "Perturbation theory in r²SCAN+rVV10 by our DFT code, on a shifted 2×2×2 mesh, with the ions' part from the harmonic modes at Γ. One soft mode can dominate that part in a cell.", "known_error": "These weren't themselves checked against measurements. In 356 oxide cells both constants were a median 2% above those of a method in VASP, whose static constant erred by about 25% against measured oxides. That one was 1.6 to 1.8 times too high for five of nine films with much La or Zr, and only 0.4 to 0.6 of the four highest measured constants, those of Nb₂O₅, SrTa₂O₆, LaLuO₃ and a bismuth borate.", "electronic_dielectric_constant": 2.83, "static_dielectric_constant": 9.59, "mean_born_charges_e": {"B": 2.26, "O": -1.89, "Si": 3.27, "Y": 3.57}}, "run_times": ["r²SCAN+rVV10 relaxation, perturbation theory with a field and Allen–Feldman sums in our DFT code (100 atoms): 516 s on 16 vCPUs (AMD EPYC)."]}